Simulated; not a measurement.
{"formula": "Rb2BeTiSe4", "space_group": "Fddd", "property": "refractive index and optical absorption", "method": {"name": "r²SCAN+rVV10 by independent particles, moved to HSE06's gap, without excitons, local fields, phonons or spin–orbit coupling", "program": "dft", "known_error": "In our tests on 54 crystals with direct gaps over 1.2 eV, it missed the refractive index measured below the gap by 3% on average, while Abbe numbers were about a quarter too high, and absorption near the edge was often only half the measured."}, "notes": ["The onsets share the error of HSE06's gap. In our tests on 150 semiconductors to which it gave 1 to 4 eV, HSE06 missed the measured gap by 0.3 eV on average, and was up to about 1 eV too narrow in ionic ones.", "The remaining notes are on the crystal's structure and ground state.", "The gap in r²SCAN+rVV10 is typically 20 to 30% too narrow, by our tests."], "values": {"refractive_index_at_long_wavelengths": 2.17, "electronic_permittivity": 4.7, "refractive_index_at_589_nm": 2.32, "refractive_index_at_589_nm_by_polarisation": {"along a": 2.5, "along b": 2.24, "along c": 2.21}, "birefringence_at_long_wavelengths": 0.199, "birefringence_at_589_nm": 0.298, "abbe_number": null, "onset_of_direct_absorption_at_1_per_μm_eV": 2.83, "onset_above_band_gap_eV": 0.23, "onset_of_direct_absorption_at_10_per_μm_eV": 3.37, "direct_absorption_at_589_nm_per_μm": 0, "efficiency_of_an_ideal_solar_cell_0.5_μm_thick_by_direct_absorption_percent": 7.3}, "structure": {"origin_choice": 2, "cell": {"a": 5.677, "b": 13.623, "c": 24.41}, "sites": [["Rb", "16g", 0.125, 0.125, 0.4471], ["Be", "8a", 0.125, 0.125, 0.125], ["Ti", "8b", 0.125, 0.125, 0.625], ["Se", "32h", 0.112, 0.2794, 0.3219]], "relaxed_in": "r²SCAN+rVV10", "starting_structure": "a calculated one from the Alexandria database"}, "ground_state": {"method": "r²SCAN+rVV10", "program": "dft", "energy_above_hull_meV_per_atom": 0, "magnetic_order": "none"}, "notes_on_the_results": {"notes": ["Every transition is moved up by 0.69 eV, which makes the least direct gap 2.60 eV, as in HSE06. That is also its band gap.", "The transition across r²SCAN+rVV10's least direct gap, at Γ, is forbidden or nearly so: its Kane energy 2|p|²/m is under 0.01 eV. The first transition at that point whose mean Kane energy is 1 eV or more lies 1.48 eV higher.", "Some polarisation reaches 1 per μm at 2.70 eV, and at 3.57 eV all of them do, a spread of 0.87 eV. By axis, it is first reached at 2.70 eV along a, 3.22 eV along b and 3.57 eV along c. In between, the strongest absorption falls back to 1.9 per μm, at 2.80 eV.", "Up to 10 eV, the mean ε₂, smoothed by 0.1 eV, has peaks of 5.3 at 4.2 eV, 5.5 at 5.6 eV and 5.0 at 8.1 eV.", "The mean index rises by 0.1616 from 656 to 486 nm, for an Abbe number of 8.2, which doesn't count, since the crystal absorbs at or near those wavelengths.", "Sunlight (AM1.5G) offers 5.1 mA/cm² above the band gap of 2.60 eV, of which a film 500 nm thick on a mirror, with no reflection at its front, absorbs 3.4. With only the radiative loss of a perfect absorber with that gap, a film's efficiency would be 7.3%."]}, "run_times": {"this_property": ["HSE06 single point with band energies (16 atoms, 30 k-points, bands at 4 k-points): 32 s on 32 vCPUs (Intel Xeon).", "r²SCAN+rVV10 single point with independent-particle optics (16 atoms, 40 k-points, 189 bands, k·p interpolation between the k-points): 82 s on 4 vCPUs (Intel Xeon).", "r²SCAN+rVV10 single point with independent-particle optics (16 atoms, 40 k-points, 1 k-point for the optics, 40 empty bands): 68 s on 4 vCPUs (Intel Xeon).", "Together these used 27 vCPU-minutes."]}}